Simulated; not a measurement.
{"title": "On β-ZrF₄(100) with one added ZrF₄ unit, HI hands one I to one Zr atom, and leaves with one of the surface's halogen atoms", "sort": "barrier of a ligand exchange", "process": "A model of a step in thermal atomic layer etching. Materials and reagents are varied systematically, so this pair needn't be a known or workable etch.", "equation": "F* + HI → I* + HF", "notation": "A star marks what is bound to the surface. Each gas is the one written molecule, though some would condense or form dimers, as those of Al and Ga do strongly.", "surface": "β-ZrF₄(100) with one added ZrF₄ unit. The reacting atom is the added Zr. It starts with 6 F as neighbours, of which 2 F are terminal. Only paths that hand the ligand to that atom were searched. A deeper search found a form 0.06 eV lower in r²SCAN+rVV10, from which no path was sought.", "series": [{"series": "On fluorides and fluorinated surfaces, HI hands one I to a metal atom, and leaves with one of the surface's halogen atoms", "what_changes": "the surface", "here": "β-ZrF₄(100) with one added ZrF₄ unit"}, {"series": "On surfaces of ZrF₄, HI hands one I to a metal atom, and leaves with one of the surface's halogen atoms", "what_changes": "the face or the site", "here": "β-ZrF₄(100) with one added ZrF₄ unit"}, {"series": "On β-ZrF₄(100) with one added ZrF₄ unit, a reagent hands one I to one Zr atom, and leaves with one of the surface's halogen atoms", "what_changes": "the reagent", "here": "HI"}, {"series": "On β-ZrF₄(100) with one added ZrF₄ unit, HL hands one L to one Zr atom, and leaves with one of the surface's halogen atoms", "what_changes": "the ligand L", "here": "I"}], "method": {"slab": "The slab was cut from the crystal, at r²SCAN+rVV10's lattice, as a stoichiometric and nonpolar one whose ending the learned potential PET-MAD chose. Both its sides were relaxed in r²SCAN+rVV10 before its lowest atoms were held. One formula unit was then put on top, in the lowest place that the potential found, as a model of a rough surface. A search with that potential then led to a lower form of its top, which DFT confirmed and relaxed. For this record DFT relaxed all but the 54 held atoms of the slab's 165 (Zr₃₃F₁₃₂), in a periodic cell of 12.59 by 12.59 Å at 75° (1.54 nm²) that is 30 Å high.", "dft": "Plane-wave PAW DFT, with a cutoff of 570 eV (around which the plane waves fade out), the Γ point alone, Gaussian smearing of 0.02 eV and a dipole correction. Each gas is one molecule in a box, at the same cutoff. Structures were converged on r²SCAN+rVV10's own forces, to 0.03 eV/Å unless a doubt says otherwise, by our optimiser, in which a learned potential only chooses the next point. Each energy is then a single point with a search for lower electronic states, magnetic ones included. The values in HSE06-D3(BJ), rev-vdW-DF2, RPBE and ωB97M-V are such single points on r²SCAN+rVV10's structures, and not those methods' own minima or saddles. RPBE has no dispersion term, so can put a state that dispersion binds, as it does a large adsorbed molecule, far too high.", "search": "Paths were searched with the potential PET-MAD (PET-MAD-S 1.6, learned from r²SCAN without spin), with D3(BJ) added. From 14 choices of reacting atoms it relaxed 224 poses with the bonds half made, tried to climb from 40 of them to saddles, and drove the bonds from 20 other starts, and found 52 paths, repeats included. The choices were of these sorts: H goes to a terminal F of the same Zr atom; H goes to a terminal F that isn't bonded to that Zr atom; H goes to a bridging F of the same Zr atom; H goes to a bridging F that isn't bonded to that Zr atom. 5 of the lowest paths were then tried in the DFT run that gave the path that was first chosen. Each saddle has a negative curvature in DFT, and was followed down on both sides. A lower path, or another reaction altogether, may exist. Any barrier between the gas and the path's start wasn't searched for in DFT. Where a path's products lie above its saddle, it was ranked mostly by their energy in the potential. The potential also searched for deeper bound states, from about 30 starts in which the ligand had already passed. In r²SCAN+rVV10, none had a rise to the products over 0.1 eV above the path's largest. DFT relaxed the adsorbed complex from a given start, which came from this gas on another form of this face.", "zero_point_terms": "They are harmonic, from the vibrations of 11 atoms at and around the reacting bonds, with all the others held.", "warnings": "The optimiser's points go through the program's interface for dynamics, which can warn of a trajectory's energy whenever the search jumps to an unrelated structure. A real change of electronic state at a given structure shows against its single point, and is then listed as a doubt."}, "known_errors": ["This sort missed our check against the temperatures at which chlorosilanes begin to exchange Cl for F on fluoride powders, which tests only an order. Over 14 cases, the path's highest point over the free reagent in r²SCAN+rVV10 put 16 of 22 like pairs (73%) in the measured order, where the mark was 75% and chance gives 50%. No other reagent or sort of surface was tested. Si(CH₃)₄, which doesn't react, lay above SiCl₄ on 5 of the 5 fluorides that have both values, where the mark was 5 of 6. No single step's measured barrier was found.", "A search with twice the effort and another seed led DFT to a highest saddle or a product over 0.1 eV lower in 8 of 28 repeated cases (by up to 1.19 eV), and to another sort of outcome in 3. On bare oxides alone, it found a lower one in 4 of 7. A finer k-mesh changed 14 cases' energies by 0.003 eV on average (0.4% of their mean size), and by at most 0.01.", "Molecules and crystals passed our check of the changes between like cases, against measured or tabulated enthalpies, which include the vibrations that these energies lack. r²SCAN+rVV10's mean errors, with their shares of the enthalpies' mean size, were 0.17 eV (5%) for 19 sublimations of halides, 0.10 eV (9%) for 13 gaseous dimers and adducts, 0.31 eV (33%) for 9 gas reactions that each exchange two to four F for Cl (half of it from InF₃ alone) and 0.33 eV (35%) for 4 reactions that form gaseous acetylacetonates. In the first two groups its values mostly lie above the enthalpies. On r²SCAN+rVV10's structures the four shares were 4, 8, 50 and 52% in HSE06-D3(BJ); 11, 10, 39 and 46% in rev-vdW-DF2; 43, 42, 41 and 53% in RPBE; 4, 5, 35 and 24% in ωB97M-V.", "Energies are electronic ones, extrapolated to no smearing, with no zero-point, thermal or entropy terms and no spin–orbit coupling. They hold for this slab and coverage, and the slab's size wasn't varied for this case."], "doubts": ["Some of these results are doubtful; see the notes after them."], "reacting_bonds": {"site_and_mechanism": "H goes to a terminal F that isn't bonded to that Zr atom", "bonds_to_form": ["I167–Zr161", "H166–F149"], "bonds_to_break": ["H166–I167"]}, "outcome": "One saddle was found on the path. The step's largest rise is from the path's end to the products apart. ", "values": [{"quantity": "barrier", "definition": "The energy of the saddle less that of the adsorbed complex. The path itself starts 0.18 eV above the latter, and no barrier between those two was calculated.", "eV": {"r²SCAN+rVV10": 0.43, "HSE06-D3(BJ)": 0.29, "rev-vdW-DF2": 0.25, "RPBE": -0.27, "ωB97M-V": 0.53}, "agreement": "The slab's 4 methods with dispersion span 0.28 eV, or 65% of r²SCAN+rVV10's value. RPBE, without dispersion, has the opposite sign to r²SCAN+rVV10.", "zero_point_term_to_add_eV": {"r²SCAN+rVV10": -0.01}}, {"quantity": "saddle's energy from the gas", "definition": "The energy of the saddle less that of the reactants apart. It's negative where the saddle lies below the gas's level.", "eV": {"r²SCAN+rVV10": -0.16, "HSE06-D3(BJ)": -0.28, "rev-vdW-DF2": -0.16, "RPBE": 0.05, "ωB97M-V": -0.03}, "agreement": "The slab's 4 methods with dispersion agree on the sign, and span 0.25 eV, or 156% of r²SCAN+rVV10's value. RPBE, without dispersion, has the opposite sign to r²SCAN+rVV10.", "zero_point_term_to_add_eV": {"r²SCAN+rVV10": 0.04}}, {"quantity": "reverse barrier", "definition": "The energy of the saddle less that of the path's end.", "eV": {"r²SCAN+rVV10": 0.48, "HSE06-D3(BJ)": 0.32, "rev-vdW-DF2": 0.23, "RPBE": -0.23, "ωB97M-V": 0.46}, "agreement": "The slab's 4 methods with dispersion span 0.25 eV, or 52% of r²SCAN+rVV10's value. RPBE, without dispersion, has the opposite sign to r²SCAN+rVV10.", "zero_point_term_to_add_eV": {"r²SCAN+rVV10": -0.07}}, {"quantity": "largest rise", "definition": "Each method's own largest rise from one state to a later one, between the reactants and the products, among the states that it calculated. In r²SCAN+rVV10 it's from the path's end to the products apart.", "eV": {"r²SCAN+rVV10": 1.12, "HSE06-D3(BJ)": 0.97, "rev-vdW-DF2": 0.93, "RPBE": 0.66, "ωB97M-V": 1.09}, "agreement": "The slab's 4 methods with dispersion span 0.19 eV, or 17% of r²SCAN+rVV10's value.", "zero_point_term_to_add_eV": {"r²SCAN+rVV10": -0.04}}, {"quantity": "adsorption energy", "definition": "The energy of the adsorbed complex less that of the reactants apart. It's negative where the gas binds, before it reacts. The whole face wasn't searched.", "eV": {"r²SCAN+rVV10": -0.59, "HSE06-D3(BJ)": -0.57, "rev-vdW-DF2": -0.4, "RPBE": 0.32, "ωB97M-V": -0.56}, "agreement": "The slab's 4 methods with dispersion agree on the sign, and span 0.19 eV, or 32% of r²SCAN+rVV10's value. RPBE, without dispersion, has the opposite sign to r²SCAN+rVV10.", "zero_point_term_to_add_eV": {"r²SCAN+rVV10": 0.05}}, {"quantity": "reaction energy", "definition": "The energy of the products apart less that of the reactants apart. It's negative where the step releases energy. The surface after was relaxed from this path's end, and may not be in its lowest form.", "eV": {"r²SCAN+rVV10": 0.49, "HSE06-D3(BJ)": 0.36, "rev-vdW-DF2": 0.53, "RPBE": 0.66, "ωB97M-V": 0.53}, "agreement": "The slab's 4 methods with dispersion agree on the sign, and span 0.17 eV, or 35% of r²SCAN+rVV10's value. RPBE, without dispersion, has the same sign as r²SCAN+rVV10.", "zero_point_term_to_add_eV": {"r²SCAN+rVV10": 0.08}}, {"quantity": "reaction energy before anything leaves", "definition": "The energy of the path's end less that of the reactants apart.", "eV": {"r²SCAN+rVV10": -0.64, "HSE06-D3(BJ)": -0.61, "rev-vdW-DF2": -0.38, "RPBE": 0.29, "ωB97M-V": -0.49}, "agreement": "The slab's 4 methods with dispersion agree on the sign, and span 0.26 eV, or 41% of r²SCAN+rVV10's value. RPBE, without dispersion, has the opposite sign to r²SCAN+rVV10.", "zero_point_term_to_add_eV": {"r²SCAN+rVV10": 0.11}}, {"quantity": "desorption energy of what leaves", "definition": "The energy of the products apart less that of the path's end. It includes the surface's relaxation afterwards, and no barrier to it was searched for.", "eV": {"r²SCAN+rVV10": 1.12, "HSE06-D3(BJ)": 0.97, "rev-vdW-DF2": 0.91, "RPBE": 0.38, "ωB97M-V": 1.02}, "agreement": "The slab's 4 methods with dispersion agree on the sign, and span 0.21 eV, or 19% of r²SCAN+rVV10's value. RPBE, without dispersion, has the same sign as r²SCAN+rVV10.", "zero_point_term_to_add_eV": {"r²SCAN+rVV10": -0.04}}, {"quantity": "reaction energy once the surface has settled", "definition": "The same equation's energy, with the surface after in the lowest form that a separate search found for the ligand on that atom. It was relaxed by DFT, at a cutoff of 570 eV throughout, and no path to it was calculated. This record's doubts don't cover that form. It counts from the lower form of the starting surface, and not from the path's own. In that form, 1 of the surface's own F has gone to a new site, and that state's energy includes this, on which the methods can differ much. Any moves count from a rebuilt surface, 0.06 eV below the prepared one in r²SCAN+rVV10, in which the Zr atom has 6 F as neighbours. r²SCAN+rVV10 chose those forms, and in rev-vdW-DF2, RPBE and HSE06-D3(BJ) the path's own starting surface is lower, and in RPBE the path's own product is lower.", "eV": {"r²SCAN+rVV10": 0.28, "rev-vdW-DF2": 0.24, "RPBE": 0.24, "HSE06-D3(BJ)": 0.03, "ωB97M-V": 0.31}, "agreement": "The slab's 4 methods with dispersion agree on the sign, and span 0.28 eV, or 100% of r²SCAN+rVV10's value. RPBE, without dispersion, has the same sign as r²SCAN+rVV10."}], "rate_constants": {"about": "log₁₀ of rates in s⁻¹ over one saddle at one site, by harmonic transition-state theory. Each takes its method's energies, and r²SCAN+rVV10's quantum vibrations of the atoms that the zero-point terms cover, with those under 50 cm⁻¹ raised to that. The spread is that of the methods with dispersion. It isn't the whole error, since tunnelling, other paths, anharmonic motion and the other atoms' entropy are left out. None is given where a barrier is too low for the theory, or from a molecule that the method binds by under 3kT. They haven't been checked against measurements, and aren't rates of growth or etching.", "tables": [{"of": "From the gas over the saddle. It's for a free site and an ideal gas at 1 Torr, and holds while adsorbed molecules mostly desorb again. None is given where they would mostly fill the site. The products lie above this saddle, so the whole step can be far slower.", "rates": [{"celsius": 150, "log10_per_second": {"r²SCAN+rVV10": 3.2, "HSE06-D3(BJ)": null, "rev-vdW-DF2": 3.2, "RPBE": 0.7, "ωB97M-V": 1.7}}, {"celsius": 250, "log10_per_second": {"r²SCAN+rVV10": 3.0, "HSE06-D3(BJ)": 4.1, "rev-vdW-DF2": 2.9, "RPBE": 0.9, "ωB97M-V": 1.7}, "spread_in_decades": 2.4}, {"celsius": 350, "log10_per_second": {"r²SCAN+rVV10": 2.8, "HSE06-D3(BJ)": 3.8, "rev-vdW-DF2": 2.8, "RPBE": 1.1, "ωB97M-V": 1.8}, "spread_in_decades": 2.0}]}, {"of": "From the adsorbed complex over the saddle. The molecule can desorb instead, so this doesn't rank gases by how readily they react. The products lie above this saddle, so the whole step can be far slower.", "rates": [{"celsius": 150, "log10_per_second": {"r²SCAN+rVV10": 7.1, "HSE06-D3(BJ)": 8.7, "rev-vdW-DF2": 9.2, "RPBE": null, "ωB97M-V": 5.9}, "spread_in_decades": 3.3}, {"celsius": 250, "log10_per_second": {"r²SCAN+rVV10": 8.0, "HSE06-D3(BJ)": 9.3, "rev-vdW-DF2": 9.8, "RPBE": null, "ωB97M-V": 7.0}, "spread_in_decades": 2.8}, {"celsius": 350, "log10_per_second": {"r²SCAN+rVV10": 8.6, "HSE06-D3(BJ)": 9.8, "rev-vdW-DF2": 10.1, "RPBE": null, "ωB97M-V": 7.8}, "spread_in_decades": 2.3}]}, {"of": "Backwards from the path's end over the saddle. The molecule can desorb instead, so this doesn't rank gases by how readily they react.", "rates": [{"celsius": 150, "log10_per_second": {"r²SCAN+rVV10": 8.3, "HSE06-D3(BJ)": 10.1, "rev-vdW-DF2": 11.3, "RPBE": null, "ωB97M-V": 8.5}, "spread_in_decades": 3.0}, {"celsius": 250, "log10_per_second": {"r²SCAN+rVV10": 9.3, "HSE06-D3(BJ)": 10.8, "rev-vdW-DF2": 11.7, "RPBE": null, "ωB97M-V": 9.5}, "spread_in_decades": 2.4}, {"celsius": 350, "log10_per_second": {"r²SCAN+rVV10": 9.9, "HSE06-D3(BJ)": 11.2, "rev-vdW-DF2": 12.0, "RPBE": null, "ωB97M-V": 10.1}, "spread_in_decades": 2.1}]}]}, "states": {"about": "All of these are r²SCAN+rVV10's, unless a key names another method. An atom's number is its place in the cell, and a bonded neighbour is any atom within about 1.3 times the sum of the covalent radii, which at a saddle can be a mere contact. Energies count from the surface before the step, with any arriving gas far away. An imaginary wavenumber is from DFT's curvature along a direction that the optimiser's model gave, so its size is a lower limit. Stiff vibrations are the harmonic ones above 1300 cm⁻¹, of the atoms around the reacting bonds alone. A slab's gap and edges are those of the whole thin slab at its k-points, surface states and underside included, so they aren't the material's own. Where a molecule has no bound empty level, its LUMO is a state of its box. The dipole is the whole cell's, and is positive where its positive end is on top.", "in_order": [{"state": "the surface before the step", "is": "a minimum", "bonded_neighbours_Å": {"F149": "Zr26 1.89", "Zr161": "F164 1.88, F162 1.89, F165 2.09, F146 2.10, F163 2.16, F141 2.16"}, "bader_charges_e": {"F149": -0.65, "Zr161": 2.86}, "gap_eV": {"r²SCAN+rVV10": 5.22, "HSE06-D3(BJ)": 6.74}, "band_edges_from_the_vacuum_eV": {"r²SCAN+rVV10": {"highest_filled": -10.55, "lowest_empty": -5.33}, "HSE06-D3(BJ)": {"highest_filled": -11.74, "lowest_empty": -4.99}}, "dipole_e_Å": -0.05}, {"state": "the arriving gas", "is": "a molecule of HI", "lengths_Å": {"H166–I167": 1.61}, "stiff_vibrations_per_cm": [2320], "bonded_neighbours_Å": {"H166": "I167 1.61", "I167": "H166 1.61"}, "bader_charges_e": {"H166": -0.06, "I167": 0.06}, "homo_lumo_gap_eV": {"r²SCAN+rVV10": 5.61, "HSE06-D3(BJ)": 6.19}}, {"state": "the adsorbed complex", "is": "a minimum off the path, the lowest that was found with the gas whole, which may lie at another site", "energy_eV": -0.59, "lengths_Å": {"H166–I167": 1.62, "I167–Zr25": 3.26, "I167–F144": 3.07}, "stiff_vibrations_per_cm": [2272], "bonded_neighbours_Å": {"Zr25": "F143 1.88, F133 2.01, F124 2.04, F110 2.06, F116 2.13, F119 2.14, I167 3.26", "F144": "Zr24 1.91", "H166": "I167 1.62", "I167": "H166 1.62, Zr25 3.26"}, "bader_charges_e": {"Zr25": 2.85, "F144": -0.69, "H166": -0.01, "I167": 0.15, "sum over the atoms from the gas": 0.14}, "gap_eV": {"r²SCAN+rVV10": 3.49, "HSE06-D3(BJ)": 4.35}, "dipole_e_Å": 0.21, "other_bonds_since_the_reactants": "Zr25–I167 formed"}, {"state": "the path's start", "is": "a minimum", "energy_eV": -0.4, "lengths_Å": {"I167–Zr161": 3.17, "H166–F149": 1.8, "H166–I167": 1.63}}, {"state": "the saddle", "is": "a saddle", "energy_eV": -0.16, "lengths_Å": {"I167–Zr161": 3.06, "H166–F149": 1.62, "H166–I167": 1.66}, "angles_deg": {"H166–I167–Zr161": 90, "I167–H166–F149": 163}, "imaginary_wavenumber_per_cm": 19, "stiff_vibrations_per_cm": [1912], "bonded_neighbours_Å": {"F149": "Zr26 1.95", "Zr161": "F162 1.88, F164 1.89, F146 2.06, F141 2.11, F165 2.13, I167 3.06", "H166": "I167 1.66", "I167": "H166 1.66, Zr161 3.06"}, "bader_charges_e": {"F149": -0.69, "Zr161": 2.77, "H166": 0.15, "I167": -0.03}, "gap_eV": {"r²SCAN+rVV10": 3.32, "HSE06-D3(BJ)": 4.18}, "dipole_e_Å": 0.4, "other_bonds_since_the_reactants": "Zr161–F163 parted"}, {"state": "the path's end", "is": "a minimum", "energy_eV": -0.64, "lengths_Å": {"I167–Zr161": 2.86, "H166–F149": 1.02, "H166–I167": 2.09}, "stiff_vibrations_per_cm": [2311], "bonded_neighbours_Å": {"F149": "H166 1.02, Zr26 2.19", "Zr161": "F164 1.88, F162 1.98, F165 2.04, F141 2.11, F146 2.14, I167 2.86", "H166": "F149 1.02, I167 2.09", "I167": "H166 2.09, Zr161 2.86"}, "bader_charges_e": {"F149": -0.73, "Zr161": 2.75, "H166": 0.63, "I167": -0.48}, "gap_eV": {"r²SCAN+rVV10": 2.99, "HSE06-D3(BJ)": 3.8}, "dipole_e_Å": 0.32, "other_bonds_since_the_reactants": "Zr23–F162 formed, and Zr161–F163 parted"}, {"state": "the surface after the step", "is": "a minimum", "lengths_Å": {"I167–Zr161": 2.74}, "bonded_neighbours_Å": {"Zr161": "F164 1.87, F162 2.00, F165 2.05, F141 2.20, F146 2.23, I167 2.74", "I167": "Zr161 2.74"}, "bader_charges_e": {"Zr161": 2.69, "I167": -0.52}, "gap_eV": {"r²SCAN+rVV10": 2.28, "HSE06-D3(BJ)": 3.09}, "band_edges_from_the_vacuum_eV": {"r²SCAN+rVV10": {"highest_filled": -7.48, "lowest_empty": -5.21}, "HSE06-D3(BJ)": {"highest_filled": -7.95, "lowest_empty": -4.86}}, "dipole_e_Å": 0.04, "other_bonds_since_the_reactants": "Zr23–F162 formed, and Zr161–F163 parted"}, {"state": "the leaving gas", "is": "a molecule of HF", "lengths_Å": {"H166–F149": 0.92}, "stiff_vibrations_per_cm": [4093], "bonded_neighbours_Å": {"F149": "H166 0.92", "H166": "F149 0.92"}, "bader_charges_e": {"F149": -0.72, "H166": 0.72}, "homo_lumo_gap_eV": {"r²SCAN+rVV10": 9.74, "HSE06-D3(BJ)": 10.74}}]}, "structures": {"about": "Positions in Å of the reacting groups and the atoms that hold them, with the vacuum along +z. The minima and saddles are r²SCAN+rVV10's. The slab is periodic in its plane, so two bonded atoms may be printed a cell apart.", "the path's start": "Zr26 12.41 7.26 17.17; F141 8.02 9.65 18.72; F146 10.97 7.74 18.68; F149 13.47 7.79 18.71; Zr161 9.60 8.78 19.90; F162 9.14 10.21 21.06; F163 10.68 10.44 18.77; F164 9.47 7.52 21.29; F165 8.44 7.22 18.94; H166 13.19 8.62 20.29; I167 12.30 9.31 21.47", "the saddle": "Zr26 12.37 7.27 17.14; F141 8.10 9.42 18.68; F146 10.69 7.83 18.66; F149 13.24 7.68 18.84; Zr161 9.38 8.52 20.10; F162 9.54 10.29 20.71; F163 11.32 11.04 18.86; F164 8.59 7.85 21.67; F165 8.26 6.90 19.29; H166 12.77 7.78 20.39; I167 11.85 7.82 21.76", "the path's end": "Zr26 12.37 7.24 17.05; F141 7.95 9.53 18.64; F146 10.76 7.54 18.42; F149 13.29 7.64 19.00; Zr161 9.48 8.62 19.76; F162 10.35 10.19 18.91; F163 11.84 12.13 18.69; F164 8.52 9.15 21.28; F165 8.33 6.99 19.36; H166 12.78 7.81 19.86; I167 11.61 8.05 21.58"}, "notes_on_the_results": {"doubts": ["At the saddle none of the step's own bonds is clearly forming or breaking: each is either well beyond a bond's length or little changed by the unstable mode, in which I167 moves most. So it's either a very loose saddle or that of another motion on the way, such as a group's turning. Values that rest on it are this path's, and a better path may lie lower.", "In the adsorbed complex, from which the barrier counts, the gas is bonded to Zr25 and not to the reacting site. It binds there by 0.59 eV in r²SCAN+rVV10, so much of that value may be its release, and not the reaction's own barrier.", "This path leaves the surface 0.27 eV above its lowest form, so its reaction energy, and any rise to its products, overstate what the exchange has to cost from this start.", "In the surface's settled form a ligand bridges two atoms."]}, "run_times": ["search for a molecule's low forms with the learned potential OrbMol-v2, 2 runs (2 atoms): 9 to 16 s each on 8 vCPUs (AMD EPYC).", "search for the step's paths with the learned potential PET-MAD and D3(BJ) (167 atoms): 6,427 s on 16 vCPUs (AMD EPYC).", "r²SCAN+rVV10 relaxation, with the learned potential PET-MAD choosing the steps, 21 runs (165 to 167 atoms): 81 to 646 s each on 16 vCPUs (AMD EPYC, AMD EPYC 9755, Intel Xeon, Intel Xeon 6975P-C).", "r²SCAN+rVV10 single point, with a search for lower electronic states, 27 runs (165 to 167 atoms): 158 to 550 s each on 16 vCPUs (AMD EPYC, AMD EPYC 9755, Intel Xeon, Intel Xeon 6975P-C).", "r²SCAN+rVV10 relaxation of a molecule in the DFT code, with the learned potential PET-MAD choosing the steps, 3 runs (2 atoms): 15 to 21 s each on 8 vCPUs (AMD EPYC).", "r²SCAN+rVV10 single point of a molecule in the DFT code, with a search for lower electronic states, 5 runs (2 atoms): 14 to 56 s each on 8 vCPUs (AMD EPYC, Intel Xeon).", "r²SCAN+rVV10 search for saddles and their ends in the DFT code, with the learned potential PET-MAD choosing the steps (167 atoms): 2,079 s on 16 vCPUs (AMD EPYC).", "rev-vdW-DF2 single point of a molecule in the DFT code, with a search for lower electronic states, 4 runs (2 atoms): 14 to 21 s each on 8 vCPUs (AMD EPYC).", "RPBE single point of a molecule in the DFT code, with a search for lower electronic states, 4 runs (2 atoms): 8 to 11 s each on 8 vCPUs (AMD EPYC).", "HSE06-D3(BJ) single point of a molecule in the DFT code, with a search for lower electronic states, 4 runs (2 atoms): 13 to 23 s each on 8 vCPUs (AMD EPYC, Intel Xeon).", "ωB97M-V single point of a molecule in the DFT code, with a search for lower electronic states, 4 runs (2 atoms): 36 to 90 s each on 8 vCPUs (AMD EPYC).", "rev-vdW-DF2 single point, with a search for lower electronic states, 3 runs (165 atoms): 61 to 187 s each on 16 vCPUs (AMD EPYC, AMD EPYC 9755).", "RPBE single point, with a search for lower electronic states, 3 runs (165 atoms): 44 to 146 s each on 16 vCPUs (AMD EPYC, AMD EPYC 9755).", "HSE06-D3(BJ) single point, with a search for lower electronic states (165 atoms): 18 s on one H200.", "ωB97M-V single point, with a search for lower electronic states (165 atoms): 57 s on one H200.", "rev-vdW-DF2 single points on 4 structures in the DFT code, with a search for lower electronic states, 2 runs (167 atoms): 507 to 737 s each on 16 vCPUs (AMD EPYC 9755, Intel Xeon 6975P-C).", "RPBE single points on 4 structures in the DFT code, with a search for lower electronic states, 2 runs (167 atoms): 321 to 404 s each on 16 vCPUs (AMD EPYC 9755, Intel Xeon 6975P-C).", "HSE06-D3(BJ) single points on 4 structures in the DFT code, with a search for lower electronic states, 2 runs (167 atoms): 84 to 102 s each on one H100.", "ωB97M-V single points on 4 structures in the DFT code, with a search for lower electronic states, 2 runs (167 atoms): 249 to 267 s each on one H100.", "r²SCAN+rVV10 force constants by finite differences in the DFT code, 10 runs (165 to 167 atoms): 730 to 2,036 s each on 16 vCPUs (AMD EPYC, AMD EPYC 9755, Intel Xeon, Intel Xeon 6975P-C).", "r²SCAN+rVV10 force constants by finite differences in the DFT code, 2 runs (2 atoms): 35 to 41 s each on 8 vCPUs (AMD EPYC).", "search for bound states with the learned potential PET-MAD and D3(BJ), 2 runs (167 atoms): 430 to 591 s each on 16 vCPUs (AMD EPYC 9755, Intel Xeon).", "r²SCAN+rVV10 search for a saddle and its ends in the DFT code, with the learned potential PET-MAD choosing the steps (167 atoms): 1,510 s on 16 vCPUs (AMD EPYC 9755).", "search for low forms with the learned potential PET-MAD and D3(BJ), 3 runs (160 to 165 atoms): 2,609 to 4,687 s each on 16 vCPUs (AMD EPYC, Intel Xeon).", "search for low forms with the learned potential PET-MAD and D3(BJ) (165 atoms): 3,458 s on 32 vCPUs (AMD EPYC).", "HSE06-D3(BJ) single point, with a search for lower electronic states, 2 runs (165 atoms): 23 to 24 s each on one H100.", "ωB97M-V single point, with a search for lower electronic states, 2 runs (165 atoms): 74 to 79 s each on one H100.", "r²SCAN+rVV10 relaxation of a molecule in the DFT code, with the learned potential OrbMol-v2 choosing the steps, 2 runs (2 atoms): 12 s each on 16 vCPUs (AMD EPYC)."]}